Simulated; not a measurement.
{"formula": "CuCoBr4", "space_group": "I-4", "property": "refractive index and optical absorption", "method": {"name": "r²SCAN+U+rVV10 by independent particles, moved to HSE06's gap, without excitons, local fields, phonons or spin–orbit coupling", "program": "dft", "known_error": "We have no test on magnets, and in our tests on 54 other crystals with direct gaps over 1.2 eV, it missed the refractive index measured below the gap by 3% on average."}, "notes": ["The onsets share the error of HSE06's gap. In our tests on 44 magnetic insulators of 3d metals, HSE06 missed the measured gap, mostly an edge of absorption, by 0.7 eV on average, and was usually too wide.", "Coordinates of k are in the reciprocal axes of the conventional cell.", "The remaining notes are on the crystal's structure and ground state.", "r²SCAN binds monovalent Cu in halides too weakly against divalent Cu and the metal, by 0.3 to 0.5 eV for each Cu atom in our tests against measurement. So it makes the real CuCl, CuBr and CuI unstable, and halides with less Cu too stable.", "r²SCAN+U+rVV10 can choose the wrong magnetic order, or give one to a crystal that really has none."], "caution": "Some of these results are doubtful; see the notes after them.", "values": {"refractive_index_at_long_wavelengths": 2.05, "electronic_permittivity": 4.21, "refractive_index_at_589_nm": 2.35, "refractive_index_at_589_nm_by_polarisation": {"across c": 2.46, "along c": 2.11}, "birefringence_at_long_wavelengths": 0.192, "birefringence_at_589_nm": 0.356, "abbe_number": null, "onset_of_direct_absorption_at_1_per_μm_eV": 1.93, "onset_above_band_gap_eV": 0.06, "onset_of_direct_absorption_at_10_per_μm_eV": 2.1, "direct_absorption_at_589_nm_per_μm": 10, "efficiency_of_an_ideal_solar_cell_0.5_μm_thick_by_direct_absorption_percent": 23.2}, "structure": {"cell": {"a": 6.474, "c": 8.106}, "sites": [["Cu", "2a", 0, 0, 0], ["Co", "2c", 0, 0.5, 0.25], ["Br", "8g", 0.2243, 0.2587, 0.1086]], "relaxed_in": "r²SCAN+U+rVV10 (U = 2.3 eV on Co)", "starting_structure": "a calculated one from the Open Quantum Materials Database"}, "ground_state": {"method": "r²SCAN+U+rVV10", "program": "dft", "energy_above_hull_meV_per_atom": 77, "magnetic_order": "ferrimagnetic"}, "notes_on_the_results": {"notes": ["Every transition is moved up by 1.21 eV, which makes the least direct gap 1.93 eV, as in HSE06. The band gap in HSE06 is 1.88 eV, and without phonons nothing is absorbed between the two.", "The transition across r²SCAN+U+rVV10's least direct gap, at a point near k = (0, 0, 0.3), is weak: its Kane energy 2|p|²/m is 0.15 eV, as a mean over polarisations (0.22 across c and 0.00 along c). That is summed over the 2 transitions within about 0.03 eV of the lowest. No transition at that point up to 3.0 eV higher has a mean Kane energy of 1 eV.", "The polarisations' onsets lie close together: their spread, from where one reaches 1 per μm to where all do, is 0.03 eV.", "Up to 9 eV, the mean ε₂, smoothed by 0.1 eV, has peaks of 2.3 at 2.6 eV, 2.5 at 4.5 eV and 1.2 at 5.8 eV.", "Light of 589 nm lies above the direct gap, so the index there is the real part of a complex one, which we haven't tested and which can change fast with the wavelength. The mean index doesn't rise from 656 nm to 486, where it is 2.40 and 2.37, so it has no Abbe number.", "Sunlight (AM1.5G) offers 17.5 mA/cm² above the band gap of 1.88 eV, of which a film 500 nm thick on a mirror, with no reflection at its front, absorbs 16.0 by direct transitions. With only the radiative loss of a perfect absorber with that gap, a film's efficiency would be 23.2%. That is as uncertain as the absorption near the edge.", "The shift exceeds the gap that it corrects, so the strength of the absorption near the edge is uncertain. Where that absorption is strong, the index is uncertain too, even at long wavelengths. In a magnet one shift for all transitions is crude, and those within an ion's own shell, which colour many such crystals, are missing.", "The remaining notes are on the crystal's structure and ground state.", "The crystal's relaxation moved far from the starting structure.", "The crystal has moments on Cu, which has no U, and in our tests on such compounds the gap in r²SCAN+U+rVV10 was typically a third of HSE06's."]}, "run_times": {"this_property": ["HSE06 single point with band energies, 2 runs (6 atoms, 4×4×4 k-mesh, bands at 2 k-points, spin-polarised): 25 s each on 16 vCPUs (AMD EPYC).", "PBEsol+U single point, 2 runs (6 atoms, 16 k-points, spin-polarised): 5 s each on 4 vCPUs (AMD EPYC).", "PBEsol+U search for the lowest filling of the orbitals (6 atoms, 16 k-points, spin-polarised, light settings): 16 s on 4 vCPUs (AMD EPYC).", "r²SCAN+U+rVV10 single point with independent-particle optics (6 atoms, 256 k-points, 69 bands, k·p interpolation between the k-points, spin-polarised): 72 s on 4 vCPUs (AMD EPYC).", "r²SCAN+U+rVV10 single point with independent-particle optics (6 atoms, 256 k-points, 1 k-point for the optics, 15 empty bands, spin-polarised): 84 s on 4 vCPUs (AMD EPYC).", "Together these used 25 vCPU-minutes."]}}